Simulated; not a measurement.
{"formula": "Ba2LaPd", "space_group": "P4/nmm", "property": "Bader charges", "method": {"name": "r²SCAN, with Bader's analysis of the density", "program": "our DFT code", "known_error": "In our tests on over 100 crystals, our DFT code's and VASP's mean charges of an element differed by 0.01 e in the median, and by about 0.3 e at most, in perchlorates, where our DFT code's match a calculation with all the electrons."}, "notes": ["Sites are numbered by element in the order of the structure's list, and are given only where an element's atoms differ by 0.05 e or more.", "A range is over the atoms of one site, which the magnetic order or its distortion makes unlike.", "A Bader charge is not an oxidation state: in a salt it's usually smaller, and in an alloy it also counts how the atoms share the space.", "Our own script averages the atoms' charges, and gives any maximum of the density on a bond between two like atoms of a non-metal or metalloid to those atoms.", "Electrons between the atoms, as in an electride, count as an atom's unless the density has a maximum there.", "The remaining notes are on the crystal's structure and ground state.", "r²SCAN can give a metal moments that are too large, or that the real one lacks, and can choose the wrong order."], "caution": "The crystal's structure or ground state is in some doubt; see the notes after the results.", "structure": {"origin_choice": 2, "cell": {"a": 4.274, "c": 20.358}, "sites": [["Ba", "2c", 0.25, 0.25, 0.0881], ["Ba", "2c", 0.25, 0.25, 0.7323], ["La", "2c", 0.25, 0.25, 0.4323], ["Pd", "2c", 0.25, 0.25, 0.577]], "relaxed_in": "r²SCAN", "starting_structure": "a calculated one from the Alexandria database"}, "values": {"mean_charges_e": {"Ba": 0.2, "La": 1.27, "Pd": -1.66}, "charges_of_unlike_sites_e": {"Ba1": {"from": -0.05, "to": 0.02}, "Ba2": 0.42}, "mean_basin_volumes_Å3": {"Ba": 60.6, "La": 28.7, "Pd": 35.8}}, "ground_state": {"method": "r²SCAN", "program": "our DFT code", "energy_above_hull_meV_per_atom": 40, "magnetic_order": "ferromagnetic", "kind_of_order_is_decided_in_this_method": false}, "notes_on_the_results": {"notes": ["The remaining notes are on the crystal's structure and ground state.", "The magnetic order is undecided, since no other order was obtained on this structure.", "A distortion to a lower symmetry shifts atoms by up to 0.02 Å, which is averaged out in the structure that is given."]}, "run_times": {"this_property": ["Our DFT code, r²SCAN single point with Bader charges, 2 runs (16 atoms, 128 k-points, spin-polarised): 4.4 to 26 min each on 16 vCPUs (AMD EPYC)."]}}